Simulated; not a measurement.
{"formula": "BiTaW2O10", "space_group": "Amm2", "property": "spin–orbit splittings at the band edges", "method": {"name": "r²SCAN with spin–orbit coupling", "program": "dft", "known_error": "In our tests on 11 semiconductors with no atom heavier than tellurium, r²SCAN's split-off energies were typically 5% under the measured ones (in Carrier and Wei, arXiv:cond-mat/0403409), while its gaps are usually too narrow, and its spin splittings have had only one test against measurement (Sakano et al., arXiv:1205.3005)."}, "notes": ["The bands, and so the gap, were made self-consistent with spin–orbit coupling, with no atom moved.", "Coordinates of k are in the reciprocal axes of the conventional cell.", "The remaining notes are on the crystal's structure and ground state.", "The gap in r²SCAN is typically 20 to 30% too narrow, by our tests."], "values": {"r²SCAN_gap_without_the_coupling_eV": 1.2, "r²SCAN_gap_with_the_coupling_eV": 1.24, "valence_top_at": "near k = (0.25, 1, 0)", "conduction_bottom_at": "near k = (0.01, 0, 0)", "valence_spin_splitting_meV": 12, "conduction_spin_splitting_meV": 7, "conduction_spin_splitting_coefficient_α_eV_Å": 0.2}, "structure": {"cell": {"a": 3.77, "b": 12.885, "c": 7.786}, "sites": [["Bi", "2a", 0, 0, 0], ["Ta", "2a", 0, 0, 0.4768], ["W", "4d", 0, 0.2454, 0.7435], ["O", "2b", 0.5, 0, 0.4343], ["O", "2b", 0.5, 0, 0.8745], ["O", "4d", 0, 0.1128, 0.2775], ["O", "4d", 0, 0.1126, 0.636], ["O", "4d", 0, 0.2017, 0.9607], ["O", "4e", 0.5, 0.2521, 0.2127]], "relaxed_in": "r²SCAN", "starting_structure": "a calculated one from the Alexandria database"}, "ground_state": {"method": "r²SCAN", "program": "dft", "energy_above_hull_meV_per_atom": 101, "magnetic_order": "none"}, "notes_on_the_results": {"notes": ["Without the coupling, neither edge is a threefold level that lies clear of the other bands, so no split-off energy is given.", "Spins at the valence edge: the band's two branches lie 12 meV apart, with their spins along [0 1 0]. The edge is a valley away from the k-points at which time reversal makes them meet, so it has no linear coefficient. Of such points the band comes nearest to the edge at the zone-boundary point k = (0.5, 0, 0), 252 meV lower, near which its branches part by 2αk, with α of 0.28 eV Å along [0 1 0], 0.08 along [1 0 0], and next to nothing at right angles to both.", "Spins at the conduction edge: the band's two branches lie 7.1 meV apart. The edge lies 0.017 Å⁻¹ from Γ, where time reversal makes them meet, and under 1 meV lower than the band there. Near Γ they part by 2αk, with a linear coefficient α of 0.20 eV Å along [1 0 0] and next to nothing across it. The spins keep mostly to one axis, along [0 1 0]. Their component along it makes up 95% of their squared length, with each direction of k weighted by its splitting squared. Rashba's pattern makes up 29% of the spins' squared length, with the same weights."]}, "run_times": {"this_property": ["r²SCAN+SOC single point with band energies (14 atoms, 54 k-points, with a search for the band edges over many further k-points): 26 s on 16 vCPUs (AMD EPYC)."]}}